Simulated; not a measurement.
{"material": "amorphous SiO₂/largely crystalline HfO₂ with an oxide layer of Pr", "family": "dipole layers between amorphous silica and largely crystalline hafnia", "design": {"dopant": "Pr", "codopant": null, "share": 50}, "added_cations_1e14_per_cm2": {"Pr": 7.26}, "method": "Learned potentials made this structure. NEP89 quenched the two films, and PET-MAD relaxed them, and then, with every mass set to 25 u, melted the middle of the stack at 5000 K, held it at 3200 K for 4.5 ps, cooled it to 1400 K in 9 ps and then to 100 K, and relaxed it. r²SCAN in our DFT code at 500 eV (PAW, Γ point, dipole correction) then relaxed it for up to 12 steps, towards 0.12 eV/Å. Atoms tagged 0 stayed where the potentials put them, and those tagged 2 moved as one body. The undoped stacks' and crystalline oxides' values were calculated beforehand in our DFT code, with the same PAW files. A threshold shift is the vacuum step of a blank, which is the same stack with a layer of HfO₂, less this stack's. The learned potential is poor for open 4f shells, so it melted La in place of Pr, and only the DFT relaxation tells the two apart. There Pr is trivalent, with its 4f electrons held in the core, so their levels are left out of the gap.", "check_against_measurements": "This method missed its check: for six elements, differences between mean shifts were 0.32 V off, where 0.25 was allowed and predicting no change gives 0.44. That supports a large change's direction, and not its size. The other quantities are unchecked. No measured shift was compared for Pr.", "limits": "There is no silicon channel, gate metal or fixed charge, and the layer was put at the interface by hand. The potentials have no explicit long-range electrostatics. PET-MAD's energies favour large dipoles more than r²SCAN's do, so it probably exaggerates differences between layers. The slab's free faces can set its gap. The melt's height is fixed by an assumed volume for each oxide, which the added thickness mostly repeats.", "note": "This is one small glass. Its step scatters from glass to glass by 0.6 to 1.2 V, depending on the layer, so only the mean of many is a prediction. A state's shares are as our DFT code divides it among the atoms, and another division would give other shares.", "caution": "Some of these results are doubtful; see the notes after them.", "zero_of_the_shifts": "The blank only adds HfO₂ to HfO₂, which should shift nothing, yet its vacuum step lies 0.26 ± 0.05 V from that of the stack with no layer, for an unknown cause. So the zero of these shifts is unsure by about that much, and those from the blank were mostly more negative than the measured ones.", "threshold_shift_of_all_cells_V": {"mean": -0.682, "standard_error": 0.071, "cells": 128, "mean_from_the_stack_with_no_layer": -0.417}, "r2SCAN": {"vacuum_step_hafnia_less_silica_eV": -1.137, "slab_gap_eV": 4.102, "highest_filled_state_shares": {"O": 0.95, "Si": 0.01, "Hf": 0.01, "Pr": 0.03}, "lowest_empty_state_shares": {"O": 0.4, "Si": 0.0, "Hf": 0.59, "Pr": 0.0}, "threshold_shift_V": -0.383, "largest_force_left_eV_per_angstrom": 0.109, "dopants": {"Pr": {"effective_coordination_number": 5.26, "oxygen_bond_angstrom": 2.407, "share_of_its_oxygens_on_Si": 0.44, "share_of_its_oxygens_on_Hf": 0.56}}, "Si_O_Si_bridges": 42, "oxygens_on_one_Si": 12, "O_O_bonds": 0}, "structure_from_the_learned_potentials": {"cell_angstrom": [10.5, 10.5, 30.0], "elements": "O Si O Si O O O Si O O Si Si O O Si Si O Si O Si O O O O O O Si O O Si Si O Si O O O O O O O O O Si O Si Si Si Si O O O O O O O O Si Si O O O O Si Si O O Si O O O O Si O O Hf O Hf O O O O O O O Hf Hf O Hf O O O O O O O O O O O Hf O Hf O O O Hf Hf O Hf O Hf O O O O Hf O O O O O Hf Hf Hf O Hf O Hf O O O O O Hf Hf O Hf Hf Hf O Hf O Hf O Pr O O Pr O Pr O O Pr Pr O O Pr Pr O O O O O Pr", "tags": "10011010111001110001011000111001110010000001100101111000100010110011111012112111111111122212211122222221211122212221212122211111222121122221112211111111111111111111", "positions_angstrom": [[7.485, 10.265, 10.852], [8.084, 5.656, 6.917], [2.458, 1.23, 8.113], [6.064, 8.078, 12.415], [4.196, 6.148, 10.242], [4.621, 7.228, 5.822], [2.198, 2.974, 10.247], [8.967, 0.831, 7.501], [5.475, 6.574, 12.572], [5.782, 8.336, 10.824], [1.428, 2.05, 11.345], [7.81, 8.662, 7.118], [7.625, 8.585, 8.751], [1.782, 8.891, 13.37], [5.028, 5.436, 11.456], [6.646, 9.272, 9.858], [8.011, 5.58, 8.545], [2.859, 3.557, 6.084], [8.404, 7.239, 6.59], [1.341, 7.434, 12.799], [5.014, 1.647, 7.56], [5.146, 1.235, 16.904], [3.533, 3.164, 15.845], [6.356, 9.006, 6.486], [0.539, 3.223, 8.281], [4.599, 8.04, 8.285], [7.312, 3.428, 10.72], [8.632, 0.015, 13.41], [8.714, 6.322, 11.219], [5.016, 5.669, 6.236], [3.93, 6.607, 8.711], [9.87, 9.616, 11.285], [1.233, 7.379, 9.596], [4.151, 4.372, 12.255], [9.648, 1.973, 6.552], [4.716, 5.544, 7.814], [1.338, 0.589, 10.668], [10.43, 6.488, 9.269], [6.643, 5.344, 6.152], [5.637, 10.237, 9.075], [2.336, 6.854, 8.469], [2.965, 3.714, 7.695], [6.07, 1.26, 8.706], [9.728, 2.478, 14.188], [9.073, 6.133, 12.825], [10.417, 3.417, 6.763], [4.815, 8.59, 6.756], [6.205, 2.419, 17.272], [9.85, 0.458, 8.796], [10.259, 7.223, 13.199], [7.699, 8.308, 12.519], [2.117, 2.008, 12.794], [1.591, 7.198, 11.191], [3.967, 4.629, 5.489], [7.546, 1.38, 8.059], [0.984, 8.976, 9.361], [8.427, 9.695, 12.05], [3.644, 0.997, 6.971], [3.87, 9.921, 6.541], [9.304, 4.615, 6.532], [6.364, 4.726, 10.881], [1.226, 3.705, 5.78], [9.059, 5.612, 9.79], [9.377, 3.117, 12.745], [8.76, 9.914, 6.713], [3.258, 1.998, 5.724], [0.176, 10.202, 9.97], [8.051, 6.108, 14.049], [6.339, 2.328, 9.953], [10.36, 2.352, 11.67], [7.843, 2.885, 12.192], [2.073, 2.758, 8.648], [2.707, 5.024, 19.526], [3.258, 9.104, 22.689], [3.058, 1.455, 16.86], [8.007, 2.595, 20.85], [1.505, 7.99, 22.975], [1.54, 7.571, 20.67], [1.952, 10.364, 20.223], [8.761, 0.193, 16.552], [7.03, 9.761, 18.743], [1.777, 7.875, 16.673], [5.08, 2.551, 20.836], [4.967, 0.07, 19.912], [3.415, 1.272, 20.367], [3.512, 6.555, 20.449], [5.034, 7.915, 20.901], [10.256, 0.077, 24.078], [8.504, 4.174, 24.504], [5.003, 4.174, 24.511], [7.824, 5.299, 19.778], [8.507, 1.368, 24.453], [1.508, 9.428, 24.501], [5.764, 3.914, 17.831], [10.341, 2.23, 18.801], [10.438, 4.879, 20.064], [10.255, 9.104, 22.688], [8.504, 9.426, 24.504], [5.005, 6.617, 24.454], [3.257, 5.324, 24.08], [10.252, 1.327, 22.493], [3.258, 0.073, 24.08], [1.502, 6.618, 24.446], [6.177, 7.279, 18.385], [1.501, 1.37, 24.45], [0.128, 0.848, 20.207], [10.171, 6.728, 20.349], [4.534, 6.121, 15.638], [6.756, 0.075, 24.08], [3.258, 3.854, 22.689], [8.504, 2.739, 22.978], [1.176, 4.393, 17.23], [6.752, 3.855, 22.69], [3.257, 1.327, 22.498], [5.006, 9.425, 24.507], [1.178, 3.721, 19.176], [6.75, 6.578, 22.498], [5.458, 8.99, 16.345], [6.753, 9.106, 22.688], [1.546, 2.436, 20.853], [10.255, 6.576, 22.493], [8.504, 7.99, 22.977], [6.754, 5.323, 24.082], [1.738, 8.771, 18.504], [5.245, 5.358, 20.361], [8.87, 9.333, 17.982], [8.485, 7.76, 20.837], [5.115, 9.082, 18.306], [1.508, 4.176, 24.503], [3.257, 6.577, 22.496], [5.009, 1.368, 24.456], [6.954, 2.021, 18.698], [8.507, 6.615, 24.448], [6.58, 3.786, 19.934], [6.714, 6.865, 20.266], [10.256, 3.852, 22.688], [5.005, 7.987, 22.979], [1.507, 2.738, 22.976], [10.256, 5.324, 24.077], [0.194, 10.125, 18.466], [7.001, 0.768, 20.34], [10.326, 7.6, 18.535], [5.004, 2.737, 22.98], [6.754, 1.329, 22.496], [3.618, 8.095, 14.996], [9.875, 4.672, 12.824], [8.829, 10.496, 20.323], [10.413, 6.475, 16.237], [8.553, 7.948, 16.553], [6.912, 0.005, 15.21], [2.916, 2.336, 18.629], [7.203, 2.417, 16.022], [9.536, 2.687, 16.568], [3.631, 4.976, 17.343], [3.193, 10.042, 17.687], [2.151, 6.371, 13.741], [0.526, 0.378, 13.877], [2.774, 4.071, 13.86], [5.42, 9.034, 13.536], [3.528, 7.689, 18.771], [1.422, 1.14, 15.792], [8.77, 3.989, 10.13], [8.831, 4.909, 16.64], [6.961, 6.217, 16.169]]}, "structure_after_r2SCAN": {"cell_angstrom": [10.5, 10.5, 30.0], "elements": "O Si O Si O O O Si O O Si Si O O Si Si O Si O Si O O O O O O Si O O Si Si O Si O O O O O O O O O Si O Si Si Si Si O O O O O O O O Si Si O O O O Si Si O O Si O O O O Si O O Hf O Hf O O O O O O O Hf Hf O Hf O O O O O O O O O O O Hf O Hf O O O Hf Hf O Hf O Hf O O O O Hf O O O O O Hf Hf Hf O Hf O Hf O O O O O Hf Hf O Hf Hf Hf O Hf O Hf O Pr O O Pr O Pr O O Pr Pr O O Pr Pr O O O O O Pr", "tags": "10011010111001110001011000111001110010000001100101111000100010110011111012112111111111122212211122222221211122212221212122211111222121122221112211111111111111111111", "positions_angstrom": [[7.461, 10.241, 10.861], [8.084, 5.656, 6.917], [2.458, 1.23, 8.113], [5.972, 8.021, 12.366], [4.196, 6.124, 10.224], [4.621, 7.228, 5.822], [2.237, 2.957, 10.23], [8.967, 0.831, 7.501], [5.465, 6.489, 12.521], [5.783, 8.276, 10.77], [1.447, 2.044, 11.308], [7.81, 8.662, 7.118], [7.625, 8.585, 8.751], [1.852, 8.722, 13.343], [5.076, 5.363, 11.37], [6.635, 9.258, 9.849], [8.011, 5.58, 8.545], [2.859, 3.557, 6.084], [8.404, 7.239, 6.59], [1.333, 7.307, 12.752], [5.014, 1.647, 7.56], [5.169, 0.697, 16.621], [3.578, 2.676, 15.625], [6.356, 9.006, 6.486], [0.539, 3.223, 8.281], [4.599, 8.04, 8.285], [7.354, 3.432, 10.669], [8.701, -0.041, 13.376], [8.694, 6.347, 11.168], [5.016, 5.669, 6.236], [3.93, 6.607, 8.711], [9.841, 9.547, 11.245], [1.232, 7.378, 9.578], [4.286, 4.193, 12.076], [9.648, 1.973, 6.552], [4.716, 5.544, 7.814], [1.328, 0.546, 10.701], [10.43, 6.488, 9.269], [6.643, 5.344, 6.152], [5.637, 10.237, 9.075], [2.336, 6.854, 8.469], [2.965, 3.714, 7.695], [6.07, 1.26, 8.706], [9.846, 2.393, 14.044], [9.082, 6.071, 12.739], [10.417, 3.417, 6.763], [4.815, 8.59, 6.756], [6.201, 1.916, 16.962], [9.85, 0.458, 8.796], [10.236, 7.182, 13.148], [7.594, 8.334, 12.592], [2.118, 1.983, 12.754], [1.596, 7.146, 11.15], [3.967, 4.629, 5.489], [7.546, 1.38, 8.059], [0.984, 8.976, 9.361], [8.409, 9.65, 12.036], [3.644, 0.997, 6.971], [3.87, 9.921, 6.541], [9.304, 4.615, 6.532], [6.451, 4.766, 10.768], [1.226, 3.705, 5.78], [9.072, 5.609, 9.766], [9.431, 3.084, 12.658], [8.76, 9.914, 6.713], [3.258, 1.998, 5.724], [0.164, 10.186, 9.964], [8.032, 5.984, 13.915], [6.353, 2.33, 9.94], [10.376, 2.367, 11.526], [7.881, 2.892, 12.138], [2.073, 2.758, 8.648], [2.726, 4.479, 19.317], [3.276, 8.63, 22.351], [3.058, 0.968, 16.56], [8.039, 2.127, 20.522], [1.524, 7.516, 22.636], [1.542, 7.076, 20.339], [2.01, 9.909, 19.88], [8.668, -0.189, 16.514], [6.991, 9.109, 18.634], [1.673, 7.45, 16.385], [5.135, 2.068, 20.505], [4.939, -0.376, 19.563], [3.422, 0.837, 20.045], [3.518, 6.053, 20.134], [5.035, 7.46, 20.542], [10.275, -0.397, 23.739], [8.523, 3.7, 24.165], [5.022, 3.7, 24.173], [7.882, 4.849, 19.521], [8.526, 0.894, 24.114], [1.527, 8.954, 24.163], [5.776, 3.41, 17.536], [10.379, 1.747, 18.476], [10.438, 4.356, 19.797], [10.274, 8.63, 22.35], [8.523, 8.952, 24.165], [5.024, 6.143, 24.116], [3.276, 4.85, 23.741], [10.271, 0.853, 22.155], [3.276, -0.401, 23.742], [1.521, 6.144, 24.108], [6.098, 6.676, 18.083], [1.52, 0.896, 24.112], [0.155, 0.385, 19.883], [10.151, 6.205, 20.028], [4.368, 5.603, 15.343], [6.775, -0.399, 23.742], [3.277, 3.38, 22.35], [8.523, 2.265, 22.639], [1.195, 4.041, 16.952], [6.77, 3.381, 22.352], [3.276, 0.853, 22.159], [5.025, 8.951, 24.169], [1.167, 3.265, 18.843], [6.769, 6.104, 22.16], [5.544, 8.392, 16.142], [6.772, 8.632, 22.349], [1.559, 1.967, 20.528], [10.274, 6.102, 22.155], [8.523, 7.516, 22.639], [6.773, 4.849, 23.743], [1.709, 8.258, 18.206], [5.276, 4.875, 20.066], [8.861, 8.874, 17.809], [8.508, 7.31, 20.512], [5.083, 8.54, 18.073], [1.527, 3.702, 24.165], [3.276, 6.104, 22.158], [5.028, 0.894, 24.118], [6.991, 1.521, 18.369], [8.526, 6.141, 24.109], [6.63, 3.324, 19.619], [6.736, 6.407, 19.944], [10.275, 3.378, 22.35], [5.024, 7.513, 22.64], [1.526, 2.264, 22.638], [10.275, 4.85, 23.738], [0.217, 9.624, 18.213], [6.978, 0.288, 20.024], [10.32, 7.088, 18.238], [5.023, 2.263, 22.642], [6.773, 0.855, 22.158], [3.545, 7.753, 14.95], [9.918, 4.644, 12.735], [8.836, 10.06, 19.963], [10.325, 6.032, 15.961], [8.499, 7.541, 16.345], [6.91, -0.487, 15.052], [2.927, 1.877, 18.299], [7.155, 1.936, 15.68], [9.44, 2.246, 16.338], [3.673, 4.441, 17.164], [3.221, 9.475, 17.273], [2.072, 6.152, 13.623], [0.601, 0.238, 13.616], [2.992, 3.984, 13.791], [5.229, 8.936, 13.443], [3.5, 7.122, 18.412], [1.328, 0.753, 15.65], [8.821, 3.985, 10.08], [8.712, 4.464, 16.44], [6.884, 5.835, 15.955]]}, "notes_on_the_results": {"known_limit": "Where our DFT code holds a lanthanide's 4f shell in the core, it uses pslibrary's PAW files with an added f projector. That projector was set by agreement with VASP, so a repeat in VASP isn't wholly independent. "}, "run_times": ["melt and quench of 2 cells with the learned potential PET-MAD, 64 runs (164 atoms): 1,977 to 4,476 s each on 4 vCPUs (AMD EPYC, Intel Xeon).", "r²SCAN relaxation in our DFT code, 128 runs (164 atoms): 141 to 1,120 s each on 16 vCPUs (AMD EPYC, Intel Xeon).", "HSE06 single point in our DFT code, 4 runs (164 atoms): 504 to 854 s each on 16 vCPUs (AMD EPYC, Intel Xeon)."]}